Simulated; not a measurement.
{"material": "amorphous Zr₅₄Ta₂₄Ti₂₂ oxide", "nominal_atomic_percent": {"O": 67.95, "Ta": 7.69, "Ti": 7.05, "Zr": 17.31}, "how_its_cells_were_made": "The learned potential PET-MAD-S 1.6 cooled 6 melts of about 102 atoms (starting temperature 3500 to 4400 K) at 78 to 97 K/ps, with its pressure corrected to DFT's, to 45% of their starting temperature, and then to 300 K in a few ps. VASP, in r²SCAN+rVV10 without spin, then relaxed each glass's atoms and volume at 0 K. Springs kept the hot anions from pairing. So fast a quench leaves more disorder than a real glass has, and the composition may really crystallise or unmix.", "cell": "Number 6 of 6. One cell's values scatter about the glass's.", "atoms_in_the_cell": {"O": 68, "Ta": 8, "Ti": 7, "Zr": 17}, "structure": {"method": "A learned potential's quench, last relaxed in r²SCAN+rVV10 by our DFT code.", "cubic_cell_side_angstrom": 10.782, "positions_angstrom": {"O": [[4.46, 0.84, 10.0], [2.51, 9.61, 3.03], [9.43, 6.91, 8.55], [1.55, 5.11, 0.01], [8.16, 0.41, 0.76], [8.75, 0.86, 3.32], [6.97, 5.82, 2.27], [6.52, 2.95, 6.22], [3.93, 2.24, 5.24], [5.56, 8.58, 1.68], [1.66, 8.66, 5.22], [10.22, 7.09, 5.8], [8.28, 3.42, 3.71], [6.89, 0.45, 7.98], [4.49, 7.5, 3.63], [10.14, 9.36, 0.98], [3.95, 9.25, 8.65], [9.76, 10.2, 8.91], [9.78, 2.31, 6.99], [7.11, 8.53, 5.0], [8.66, 1.75, 9.33], [7.02, 5.27, 7.64], [0.8, 0.43, 2.07], [5.92, 0.29, 1.69], [6.08, 9.54, 10.05], [1.0, 8.52, 7.79], [6.63, 7.79, 7.99], [2.44, 0.25, 5.66], [0.56, 2.06, 3.96], [10.44, 2.37, 0.31], [2.17, 6.04, 4.05], [8.12, 8.01, 0.13], [4.55, 1.39, 7.47], [8.21, 3.29, 1.24], [2.48, 2.72, 8.66], [7.82, 9.02, 2.66], [5.97, 1.91, 3.89], [3.33, 6.76, 9.36], [10.49, 9.21, 3.66], [4.6, 4.61, 4.47], [7.81, 0.72, 5.59], [5.51, 3.3, 1.96], [4.39, 4.09, 10.14], [6.05, 6.35, 5.35], [0.13, 4.37, 2.3], [10.07, 4.31, 5.51], [1.31, 10.67, 10.4], [9.84, 4.3, 8.87], [5.92, 6.66, 10.4], [8.91, 9.33, 6.61], [0.35, 7.49, 10.46], [2.36, 2.24, 0.5], [3.8, 5.98, 1.37], [9.43, 5.65, 0.27], [7.26, 4.44, 10.08], [3.57, 1.21, 2.73], [9.53, 6.81, 2.78], [2.7, 3.79, 2.6], [4.19, 4.66, 7.23], [10.26, 0.29, 5.46], [5.24, 9.91, 6.65], [3.96, 7.54, 6.32], [1.21, 7.3, 2.01], [2.12, 0.39, 7.99], [3.39, 9.37, 0.7], [1.11, 5.34, 8.11], [1.53, 3.18, 6.36], [5.12, 10.23, 4.18]], "Ta": [[4.28, 2.92, 3.4], [2.65, 1.19, 9.83], [5.85, 8.13, 6.4], [5.84, 4.63, 6.38], [7.13, 9.6, 0.89], [8.91, 3.33, 10.18], [4.32, 10.21, 2.57], [2.76, 1.83, 6.78]], "Ti": [[10.78, 3.96, 7.05], [3.82, 6.35, 4.76], [5.3, 10.67, 8.63], [0.18, 5.86, 9.7], [10.09, 8.1, 7.31], [2.14, 5.59, 1.82], [9.74, 7.53, 0.97]], "Zr": [[1.04, 2.55, 1.98], [1.05, 10.75, 4.16], [8.96, 4.85, 2.46], [3.04, 4.87, 8.95], [9.53, 2.28, 4.89], [7.6, 6.35, 9.28], [10.04, 0.32, 10.62], [1.45, 9.34, 1.29], [5.78, 1.04, 5.77], [8.71, 9.88, 4.48], [4.43, 8.09, 10.29], [2.57, 9.28, 6.96], [8.84, 0.49, 7.49], [5.57, 4.88, 0.64], [0.54, 7.37, 4.18], [6.49, 7.47, 3.24], [7.29, 1.84, 2.36]]}}, "density": {"method": "The volume that VASP's r²SCAN+rVV10 gave after the learned potential's quench.", "known_error": "It was 4% from the measured density (root mean square) in 45 oxide glasses and dense films.", "g_per_cm3": 5.86}, "thermal_conductivity": {"method": "Calculated by the harmonic theory of Allen and Feldman, in r²SCAN+rVV10 without spin, by our plane-wave PAW DFT code. That relaxed the cell's atoms again at its volume, to 0.003 eV/Å, and found its force constants by perturbation theory, at 500 eV and Γ. They were interpolated to 4×4×4 wavevectors, with the long-ranged forces of the Born charges. A mode's diffusivity sums its couplings to the others by the heat flux, and we gave that sum's delta function a Gaussian's standard deviation of 1.1 meV, which is four spacings of the lower half of the modes. The modes have Bose–Einstein statistics, and the structure is frozen at every temperature. Anharmonicity, the long free paths of sound waves, any electrons' heat and a film's interfaces are left out.", "known_error": "It usually reads low, and it failed its check on films. For about 55 bulk oxide glasses at room temperature, it gave a median 0.8 of the measured value, and 0.65 to 1.1 for eight in ten. About a quarter of those were measured as diffusivities, which we multiplied by our own heat capacities. For 19 oxide and nitride films the median was 0.8 too, but that range was 0.5 to 1.6, and it predicted the changes between one laboratory's films no better than assuming none. In–Zn and In–Ga–Zn oxides read 0.45 to 0.75, and no oxide of Hf or Zr could be checked. Other temperatures are nearly unchecked, and the cold values can be much lower still, as Si₃N₄'s was at 100 K.", "at_300_k_w_per_m_k": 0.927, "along_x_y_and_z_at_300_k_w_per_m_k": [0.871, 0.961, 0.947], "by_temperature_w_per_m_k": {"100 K": 0.437, "150 K": 0.618, "200 K": 0.754, "250 K": 0.854, "300 K": 0.927, "400 K": 1.02, "500 K": 1.07, "600 K": 1.11}}, "dielectric_response": {"method": "Perturbation theory in r²SCAN+rVV10 by our DFT code, on a shifted 2×2×2 mesh, with the ions' part from the harmonic modes at Γ. One soft mode can dominate that part in a cell.", "known_error": "These weren't themselves checked against measurements. In 356 oxide cells both constants were a median 2% above those of a method in VASP, whose static constant erred by about 25% against measured oxides. That one was 1.6 to 1.8 times too high for five of nine films with much La or Zr, and only 0.4 to 0.6 of the four highest measured constants, those of Nb₂O₅, SrTa₂O₆, LaLuO₃ and a bismuth borate.", "electronic_dielectric_constant": 4.72, "static_dielectric_constant": 23.2, "mean_born_charges_e": {"O": -2.53, "Ta": 5.93, "Ti": 4.86, "Zr": 5.34}}, "run_times": ["r²SCAN+rVV10 relaxation, perturbation theory with a field and Allen–Feldman sums in our DFT code (100 atoms): 565 s on 16 vCPUs (AMD EPYC)."]}